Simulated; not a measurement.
{"material": "amorphous Si₅₀Al₂₅P₂₅ oxide", "nominal_atomic_percent": {"Al": 8.33, "O": 66.67, "P": 8.33, "Si": 16.67}, "how_its_cells_were_made": "The learned potential PET-MAD-S 1.6 cooled 6 melts of about 96 atoms (starting temperature 4000 to 4500 K) at 87 to 98 K/ps, with its pressure corrected to DFT's, to 45% of their starting temperature, and then to 300 K in a few ps. VASP, in r²SCAN+rVV10 without spin, then relaxed each glass's atoms and volume at 0 K. Springs kept the hot anions from pairing. So fast a quench leaves more disorder than a real glass has, and the composition may really crystallise or unmix.", "cell": "Number 5 of 6. One cell's values scatter about the glass's.", "atoms_in_the_cell": {"Al": 8, "O": 64, "P": 8, "Si": 16}, "structure": {"method": "A learned potential's quench, last relaxed in r²SCAN+rVV10 by our DFT code.", "cubic_cell_side_angstrom": 11.095, "positions_angstrom": {"Al": [[0.17, 6.83, 4.61], [2.75, 7.96, 0.79], [5.51, 5.56, 9.28], [5.38, 9.4, 4.33], [3.82, 0.72, 4.49], [0.17, 1.21, 8.01], [6.21, 2.98, 2.55], [6.17, 0.39, 8.5]], "O": [[3.66, 9.38, 0.91], [5.6, 8.6, 6.28], [4.8, 7.85, 3.79], [5.22, 3.97, 5.97], [10.41, 5.61, 0.66], [5.5, 1.52, 9.73], [4.93, 10.3, 8.24], [3.13, 8.65, 7.21], [4.37, 6.29, 6.35], [8.7, 7.0, 10.31], [6.94, 10.04, 3.76], [8.86, 6.77, 7.62], [7.8, 0.16, 9.32], [0.9, 2.83, 4.83], [7.04, 3.94, 3.75], [7.89, 6.11, 1.51], [9.52, 3.02, 4.15], [0.07, 5.22, 4.03], [0.13, 3.31, 10.77], [0.99, 8.17, 0.88], [10.68, 8.09, 9.17], [5.24, 1.72, 4.69], [9.97, 10.27, 10.82], [3.76, 5.54, 9.16], [5.5, 1.88, 7.42], [10.79, 1.14, 1.08], [6.69, 3.95, 1.1], [6.02, 6.0, 10.91], [0.46, 8.01, 3.33], [9.37, 9.85, 7.79], [0.25, 3.32, 2.34], [5.83, 3.88, 8.95], [7.48, 2.58, 5.88], [2.19, 2.39, 0.95], [6.83, 1.4, 2.48], [1.64, 6.98, 5.54], [2.63, 4.09, 6.1], [4.42, 3.04, 2.1], [9.7, 7.93, 1.6], [4.26, 10.4, 5.55], [7.37, 0.07, 7.0], [2.77, 1.53, 5.8], [0.6, 10.78, 8.62], [4.38, 10.53, 3.21], [2.83, 7.61, 10.17], [3.82, 5.31, 4.03], [1.03, 2.49, 7.28], [8.76, 4.81, 5.78], [6.16, 10.28, 1.28], [10.95, 10.04, 2.09], [9.56, 1.23, 7.8], [6.1, 6.76, 8.21], [0.58, 8.8, 6.98], [1.6, 5.44, 10.34], [8.72, 10.95, 1.86], [10.39, 5.38, 9.17], [2.8, 1.46, 3.17], [7.06, 6.68, 5.71], [3.48, 2.82, 8.76], [9.7, 7.23, 5.22], [5.61, 5.89, 2.28], [3.18, 6.76, 1.92], [1.77, 6.63, 8.12], [4.04, 0.83, 1.05]], "P": [[2.52, 6.33, 9.43], [8.53, 0.06, 7.97], [6.51, 5.45, 1.14], [0.02, 8.48, 1.98], [4.93, 2.63, 8.83], [1.89, 2.73, 6.01], [10.02, 10.87, 1.05], [3.39, 1.96, 1.87]], "Si": [[4.57, 10.45, 1.58], [1.83, 7.77, 6.89], [10.89, 9.41, 8.25], [7.15, 10.94, 2.43], [5.88, 2.49, 5.92], [0.56, 2.51, 1.03], [10.96, 3.68, 3.86], [3.99, 4.92, 5.58], [5.8, 7.01, 6.67], [8.62, 6.4, 6.04], [0.07, 4.91, 10.5], [8.17, 3.62, 4.85], [9.65, 6.84, 8.99], [4.29, 6.54, 3.04], [9.18, 6.66, 0.71], [4.42, 9.58, 6.94]]}}, "density": {"method": "The volume that VASP's r²SCAN+rVV10 gave after the learned potential's quench.", "known_error": "It was 4% from the measured density (root mean square) in 45 oxide glasses and dense films.", "g_per_cm3": 2.36}, "thermal_conductivity": {"method": "Calculated by the harmonic theory of Allen and Feldman, in r²SCAN+rVV10 without spin, by our plane-wave PAW DFT code. That relaxed the cell's atoms again at its volume, to 0.003 eV/Å, and found its force constants by perturbation theory, at 500 eV and Γ. They were interpolated to 4×4×4 wavevectors, with the long-ranged forces of the Born charges. A mode's diffusivity sums its couplings to the others by the heat flux, and we gave that sum's delta function a Gaussian's standard deviation of 1.6 meV, which is four spacings of the lower half of the modes. The modes have Bose–Einstein statistics, and the structure is frozen at every temperature. Anharmonicity, the long free paths of sound waves, any electrons' heat and a film's interfaces are left out.", "known_error": "It usually reads low, and it failed its check on films. For about 55 bulk oxide glasses at room temperature, it gave a median 0.8 of the measured value, and 0.65 to 1.1 for eight in ten. About a quarter of those were measured as diffusivities, which we multiplied by our own heat capacities. For 19 oxide and nitride films the median was 0.8 too, but that range was 0.5 to 1.6, and it predicted the changes between one laboratory's films no better than assuming none. In–Zn and In–Ga–Zn oxides read 0.45 to 0.75, and no oxide of Hf or Zr could be checked. Other temperatures are nearly unchecked, and the cold values can be much lower still, as Si₃N₄'s was at 100 K.", "at_300_k_w_per_m_k": 0.854, "along_x_y_and_z_at_300_k_w_per_m_k": [1.01, 0.887, 0.662], "by_temperature_w_per_m_k": {"100 K": 0.44, "150 K": 0.598, "200 K": 0.71, "250 K": 0.792, "300 K": 0.854, "400 K": 0.94, "500 K": 0.995, "600 K": 1.03}}, "dielectric_response": {"method": "Perturbation theory in r²SCAN+rVV10 by our DFT code, on a shifted 2×2×2 mesh, with the ions' part from the harmonic modes at Γ. One soft mode can dominate that part in a cell.", "known_error": "These weren't themselves checked against measurements. In 356 oxide cells both constants were a median 2% above those of a method in VASP, whose static constant erred by about 25% against measured oxides. That one was 1.6 to 1.8 times too high for five of nine films with much La or Zr, and only 0.4 to 0.6 of the four highest measured constants, those of Nb₂O₅, SrTa₂O₆, LaLuO₃ and a bismuth borate.", "electronic_dielectric_constant": 2.23, "static_dielectric_constant": 4.3, "mean_born_charges_e": {"Al": 2.75, "O": -1.58, "P": 3.47, "Si": 3.23}}, "run_times": ["r²SCAN+rVV10 relaxation, perturbation theory with a field and Allen–Feldman sums in our DFT code (96 atoms): 396 s on 16 vCPUs (AMD EPYC)."]}